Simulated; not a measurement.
{"formula": "SrMgIn6", "space_group": "P4/mmm", "property": "relaxed structure and formation energy", "method": {"name": "r²SCAN", "program": "dft", "known_error": "On alloys and other crystals with few anions or none in our tests, it missed measured formation enthalpies by 0.05 eV per atom and volumes by 1.5% on average. Its competing phases and elements may have used any of our builds. Put on one zero, their energies agreed within 0.13 meV per atom in nine of ten, but about one magnetic run in fifty ended in another state."}, "notes": ["A learned potential took the relaxation's first steps, and DFT finished it. No distortion of lower symmetry was looked for, except any that an order of spins or orbitals brings, so the crystal may be unstable against one.", "The hull is built from a list of measured and predicted phases of these elements, in the same method. Most of those were relaxed by a learned potential and then loosely by DFT, which in a few left the potential's cell as it was.", "The states at the Fermi level are averaged over about 0.1 eV.", "A label such as In1 counts that element's sites, in the structure's order.", "The formation energy is relative to fcc Sr (ferromagnetic in r²SCAN, unlike the real metal; the moments lower that metal by about 8 meV per Sr atom), hcp Mg and tetragonal In.", "Our list of phases has no other structure of this formula, so none was compared."], "structure": {"cell": {"a": 4.645, "c": 10.501}, "sites": [["Sr", "1a", 0, 0, 0], ["Mg", "1b", 0, 0, 0.5], ["In", "2h", 0.5, 0.5, 0.1356], ["In", "4i", 0, 0.5, 0.3144]], "relaxed_in": "r²SCAN", "before_relaxation": {"source": "a calculated one from the Alexandria database", "space_group": "P4/mmm", "cell": {"a": 4.751, "c": 10.329}, "sites": [["Sr", "1a", 0, 0, 0], ["Mg", "1b", 0, 0, 0.5], ["In", "2h", 0.5, 0.5, 0.1376], ["In", "4i", 0, 0.5, 0.319]]}}, "values": {"formation_energy_eV_per_atom": -0.235, "energy_above_hull_meV_per_atom": 59, "cohesive_energy_eV_per_atom": 2.47, "band_gap_eV": 0.0, "states_at_fermi_level_per_eV_per_atom": 0.34, "unenhanced_sommerfeld_coefficient_mJ_per_K2_per_mol_of_atoms": 0.8, "density_g_per_cm3": 5.87, "volume_Å3_per_atom": 28.32, "magnetic_order": "none", "dimensions_of_bonding": 3, "is_polar": false, "nearest_neighbours_Å": {"In–In": 2.85, "Mg–In": 3.03, "Sr–In": 3.58}, "neighbours": {"Sr": "16 In (8 at 3.58 and 8 at 4.04 Å)", "Mg": "8 In at 3.03 Å [cube]", "In1": "5 In (1 at 2.85 and 4 at 2.99 Å) and 4 Sr at 3.58 Å", "In2": "6 In (2 at 2.99 and 4 at 3.28 Å), 2 Mg at 3.03 Å and 2 Sr at 4.04 Å [1 more In at 3.90 Å]"}, "lowest_mixture_of_other_formulas": [{"formula": "SrIn4", "space_group": "I4/mmm", "share_of_atoms": 0.625, "formation_energy_eV_per_atom": -0.407, "structure_is_from": "the Materials Project"}, {"formula": "Mg2In5", "space_group": "P4/mbm", "share_of_atoms": 0.25, "formation_energy_eV_per_atom": -0.096, "structure_is_by_analogy": true}, {"formula": "Mg3In4", "space_group": "Cmmm", "share_of_atoms": 0.125, "formation_energy_eV_per_atom": -0.123, "structure_is_by_analogy": true}], "energy_above_that_mixture_meV_per_atom": 59}, "notes_on_the_results": {"notes": ["No moments survive from a start with parallel spins."]}, "run_times": {"relaxation_and_ground_state": ["The learned potential PET-MAD, first guess at the structure, which DFT may not use (8 atoms): 17 s on 4 vCPUs (Intel Xeon).", "r²SCAN single point, 4 runs (8 atoms): from 9 s (144 k-points, light settings) to 15 s (144 k-points, spin-polarised, light settings) on 4 vCPUs (Intel Xeon), summing to 54 s.", "r²SCAN relaxation (8 atoms, 192 k-points, 8 steps): 26 s on 4 vCPUs (Intel Xeon).", "r²SCAN relaxation (8 atoms, 384 k-points, 5 steps): 20 s on 16 vCPUs (Intel Xeon).", "r²SCAN single point with band energies (8 atoms, 196 k-points, bands at 121 k-points): 8 s on 16 vCPUs (Intel Xeon).", "Together these used 14 vCPU-minutes."]}}